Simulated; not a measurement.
{"material": "amorphous Sb₁₅Si₁₅Se₇₀", "nominal_atomic_percent": {"Sb": 15.0, "Se": 70.0, "Si": 15.0}, "how_its_cells_were_made": "A learned potential (a NEP) cooled 6 melts of about 100 atoms (starting temperature 1200 K) at 0.7 K/ps, under 0.3 GPa, and another, PET-MAD, annealed them. VASP, in r²SCAN+rVV10 without spin, then relaxed each glass's atoms and volume at 0 K. The melts were cooled under a load, which was chosen to bring six trial glasses near their measured densities. So fast a quench leaves more disorder than a real glass has, and the composition may really crystallise or unmix.", "cells": 6, "density": {"method": "The volume that VASP's r²SCAN+rVV10 gave after the learned potential's quench.", "known_error": "It was about 4% under the measured density in 32 chalcogenide glasses and films.", "g_per_cm3": 4.18}, "thermal_conductivity": {"method": "Calculated by the harmonic theory of Allen and Feldman, in r²SCAN+rVV10 without spin, by our plane-wave PAW DFT code. That relaxed each cell's atoms again at its volume, to 0.003 eV/Å, and found its force constants by perturbation theory, at 300 eV and Γ. They were interpolated to 4×4×4 wavevectors, with the long-ranged forces of the Born charges. Those forces are left out in cells 1, 3 and 4, where the filled and empty levels at that k-point, which may be a defect's, lie within 0.5 eV, and the levels there are smeared by 0.05 eV. A mode's diffusivity sums its couplings to the others by the heat flux, and we gave that sum's delta function a Gaussian's standard deviation of 0.39 to 0.42 meV, which is four spacings of the lower half of the modes. The modes have Bose–Einstein statistics, and the structure is frozen at every temperature. Anharmonicity, the long free paths of sound waves, any electrons' heat and a film's interfaces are left out.", "known_error": "It usually reads low, and it failed its check on changes. For about 35 chalcogenide glasses and films at room temperature, it gave a median of about 0.75 of the measured value, and 0.6 to 1.15 for eight in ten. Most bulk selenides read about 0.7, as did Ge₂Sb₂Te₅, the best-measured film, while one laboratory's films and two Te-rich glasses mostly read high. It followed the changes among bulk Ge–Ga–Se glasses, but among like tellurides it did worse than assuming none. Other temperatures are unchecked, and many such glasses soften or crystallise below 600 K.", "numerical_tests": "In tests on about ten chalcogenide cells, another k-point moved the value at 300 K by up to 4%, and the recommended 500 eV by about 1% at most. Leaving out the Born charges' forces lowered it by 2 to 6%. VASP's force constants, with our own sum, gave 7% more in one cell. Twice the atoms moved GeSe₂'s by −1 ± 3%.", "at_300_k_w_per_m_k": 0.131, "its_standard_error_over_the_cells": 0.004, "by_cell_at_300_k_w_per_m_k": {"1": 0.13, "2": 0.143, "3": 0.139, "4": 0.121, "5": 0.137, "6": 0.12}, "thermal_diffusivity_at_300_k_mm2_per_s": 0.106, "by_temperature_w_per_m_k": {"100 K": 0.119, "150 K": 0.126, "200 K": 0.129, "250 K": 0.13, "300 K": 0.131, "400 K": 0.133, "500 K": 0.133, "600 K": 0.133}, "notes_on_the_results": {"cautions": ["Cell 2: It had an imaginary mode of 11.7 cm⁻¹ at Γ, and was pushed along that and relaxed again."]}}, "minimum_thermal_conductivity": {"method": "Cahill and Pohl's formula, for comparison, with the speeds of sound from Voigt's averages of VASP's r²SCAN+rVV10 elastic constants. For those a learned potential proposed how the ions follow a strain.", "known_error": "It reads high. For about 35 chalcogenides, the value at 300 K was a median 1.3 times the measured one, and 1.1 to 2.1 for eight in ten. Such cells' Young's moduli average about 14% under the measured ones, so the speeds are probably a little low.", "longitudinal_and_transverse_speeds_km_per_s": [2.1, 1.13], "at_300_k_w_per_m_k": 0.24, "at_high_temperature_w_per_m_k": 0.25}, "thermodynamics": {"method": "Our harmonic sums over the same r²SCAN+rVV10 modes of our DFT code, at constant volume.", "known_error": "They weren't checked against measurements. They leave out anharmonicity, expansion, the glass transition and the configurational entropy.", "heat_capacity_j_per_g_k": {"100 K": 0.213, "150 K": 0.254, "200 K": 0.276, "250 K": 0.289, "300 K": 0.298, "400 K": 0.307, "500 K": 0.312, "600 K": 0.315}, "vibrational_entropy_at_300_k_j_per_k_and_mole_of_atoms": 40.3, "zero_point_energy_mev_per_atom": 30.4}, "vibrations": {"method": "Our sums over the same harmonic r²SCAN+rVV10 modes and Allen–Feldman diffusivities of our DFT code, with the cells pooled. A participation ratio is 1 where all atoms share a mode's energy equally.", "known_error": "They weren't checked against measurements. In four cells of various glasses, VASP's wavenumbers agreed within about 5 cm⁻¹ (root mean square). So small a cell describes the lowest band poorly, and overstates a localised mode's participation ratio.", "columns": ["per cent of the modes", "their mean diffusivity in mm²/s", "per cent of the conductivity at 300 K", "their mean participation ratio at Γ", "per cent of the infrared intensity at Γ, by the Born charges of cells 2, 5 and 6"], "by_wavenumber_per_cm": {"0 to 50": [17.1, 0.285, 49.7, 0.44, 1.7], "50 to 100": [24.0, 0.135, 32.9, 0.39, 6.0], "100 to 150": [16.5, 0.056, 9.3, 0.27, 6.5], "150 to 200": [10.4, 0.032, 3.2, 0.14, 15.9], "200 to 250": [13.8, 0.021, 2.6, 0.13, 7.9], "250 to 300": [2.9, 0.002, 0.1, 0.03, 1.0], "300 to 350": [1.3, 0.002, 0.0, 0.03, 1.7], "350 to 400": [3.7, 0.022, 0.6, 0.04, 25.8], "400 to 450": [6.3, 0.024, 1.1, 0.05, 24.4], "450 to 500": [3.7, 0.016, 0.4, 0.06, 9.0], "500 to 550": [0.2, 0.001, 0.0, 0.03, 0.2]}}, "dielectric_response": {"method": "Perturbation theory in r²SCAN+rVV10 by our DFT code, on one shifted k-point, with the ions' part from the harmonic modes at Γ. One soft mode can dominate that part in a cell, so these are medians over cells 2, 5 and 6.", "known_error": "These weren't checked against measurements, and defect levels in a quenched cell's gap can inflate them. In 99 chalcogenide cells the electronic constant was a median 6% above that of a method in VASP, and the static one 9%. In cell 5, the program warned that the k-points may be too few for this response.", "electronic_dielectric_constant": 6.87, "static_dielectric_constant": 13.2, "mean_born_charges_e": {"Sb": 2.77, "Se": -1.13, "Si": 2.36}}, "run_times": ["r²SCAN+rVV10 relaxation, perturbation theory and Allen–Feldman sums in our DFT code, 3 runs (97 to 103 atoms): 838 to 1,390 s each on 16 vCPUs (AMD EPYC).", "r²SCAN+rVV10 relaxation, perturbation theory with a field and Allen–Feldman sums in our DFT code, 3 runs (97 to 103 atoms): 1,108 to 5,701 s each on 16 vCPUs (AMD EPYC)."]}